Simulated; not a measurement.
{"formula": "AsF3", "space_group": "Pna2_1", "property": "band gap under pressure", "method": {"name": "r²SCAN+rVV10, from cells of slightly less and more volume with the shape and atoms relaxed, at 0 K", "program": "dft", "known_error": "In our tests of r²SCAN on nine mostly stiff crystals without moments, the gap's dE/d ln V was on average 1.0 eV from the measured one and its dE/dP 7 meV per GPa, though a soft crystal's error per GPa can be many times that."}, "notes": ["Its molecules, chains or layers are only weakly bound to one another, so the modulus, and any slope per GPa, is rough.", "The remaining notes are on the crystal's structure and ground state.", "In a crystal of molecules, the gap in r²SCAN+rVV10 was typically 35 to 45% narrower than by G₀W₀ in our tests."], "structure": {"cell": {"a": 6.732, "b": 5.005, "c": 7.13}, "sites": [["As", "4a", 0.2067, 0.0428, 0], ["F", "4a", 0.0605, 0.4093, 0.4472], ["F", "4a", 0.1882, 0.8223, 0.6103], ["F", "4a", 0.1881, 0.8727, 0.2136]], "relaxed_in": "r²SCAN+rVV10", "starting_structure": "a calculated one from the Materials Project"}, "values": {"gap_slope_with_pressure_meV_per_GPa": -97.0, "gap_slope_with_log_volume_eV": 1.49, "least_direct_gap_slope_with_log_volume_eV": 1.17, "hydrostatic_bulk_modulus_GPa": 15.4}, "ground_state": {"method": "r²SCAN+rVV10", "program": "dft", "energy_above_hull_meV_per_atom": 0, "band_gap_eV": 5.72, "magnetic_order": "none"}, "notes_on_the_results": {"notes": ["With 2% less and more volume (steps of 0.02 in ln V), and the shape and atoms relaxed, the pressure changes by +0.33 and −0.29 GPa, which is a bulk modulus of 15.4 GPa. Each 1% of volume changes a by 0.40%, b by 0.32% and c by 0.28%.", "The r²SCAN+rVV10 gap changes by −30 meV when squeezed and by +30 meV when stretched, so dE/d ln V is 1.49 eV and dE/dP is −97.0 meV per GPa.", "The least direct gap changes by −23 meV when squeezed and by +24 meV when stretched, so its dE/d ln V is 1.17 eV and its dE/dP is −75.7 meV per GPa."]}, "run_times": {"this_property": ["r²SCAN+rVV10 relaxation in a fixed cell, 8 runs (16 atoms, 160 k-points): from 17 s to 55 s (both of those: 5 steps) on 16 vCPUs, summing to 3.4 min.", "r²SCAN+rVV10 single point with band energies, 3 runs (16 atoms, 48 k-points, bands at 49 k-points): 12 to 14 s each on 16 vCPUs (Intel Xeon), summing to 40 s.", "Together these used 64 vCPU-minutes."]}}